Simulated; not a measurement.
{"formula": "C10H18CaCl2F2N2O4", "space_group": "P2_1", "property": "spin–orbit splittings at the band edges", "method": {"name": "r²SCAN with spin–orbit coupling", "program": "dft", "known_error": "In our tests on 11 semiconductors with no atom heavier than tellurium, r²SCAN's split-off energies were typically 5% under the measured ones (in Carrier and Wei, arXiv:cond-mat/0403409), while its gaps are usually too narrow, and its spin splittings have had only one test against measurement (Sakano et al., arXiv:1205.3005)."}, "notes": ["The bands, and so the gap, were made self-consistent with spin–orbit coupling, with no atom moved.", "Coordinates of k are in the reciprocal axes of the conventional cell.", "The remaining notes are on the crystal's structure and ground state.", "The gap in r²SCAN+rVV10 is typically 20 to 30% too narrow, by our tests."], "caution": "The crystal's structure or ground state is in some doubt; see the notes after the results.", "values": {"r²SCAN_gap_without_the_coupling_eV": 5.17, "r²SCAN_gap_with_the_coupling_eV": 5.17, "valence_top_at": "Γ", "conduction_bottom_at": "Γ", "valence_spin_splitting_meV": 0, "valence_spin_splitting_coefficient_α_eV_Å": "under 0.05", "conduction_spin_splitting_meV": 0, "conduction_spin_splitting_coefficient_α_eV_Å": "under 0.05"}, "structure": {"cell": {"a": 5.842, "b": 8.927, "c": 16.138, "beta": 97.94}, "sites": [["Ca", "2a", 0.0452, -0.0089, 0.1165], ["C", "2a", 0.0167, 0.4752, 0.5716], ["C", "2a", 0.1121, 0.9946, 0.5015], ["C", "2a", 0.1781, 0.6834, 0.6664], ["C", "2a", 0.2492, 0.8151, 0.8377], ["C", "2a", 0.2267, 0.5656, 0.601], ["C", "2a", 0.3113, 0.4531, 0.3099], ["C", "2a", 0.4432, 0.8133, 0.7829], ["C", "2a", 0.4898, 0.9625, 0.7417], ["C", "2a", 0.4276, 0.4741, 0.6473], ["C", "2a", 0.4647, 0.0758, 0.2837], ["O", "2a", 0.1716, 0.6941, 0.8599], ["O", "2a", 0.2782, 0.0543, 0.2387], ["O", "2a", 0.2949, 0.1175, 0.038], ["O", "2a", 0.3048, 0.8039, 0.0885], ["N", "2a", 0.1711, 0.9456, 0.8602], ["N", "2a", 0.3965, 0.6941, 0.7217], ["H", "2a", -0.0401, 0.3929, 0.6137], ["H", "2a", 0.0474, 0.947, 0.8988], ["H", "2a", 0.0415, 0.6462, 0.7017], ["H", "2a", 0.1291, 0.7917, 0.6381], ["H", "2a", 0.224, 0.0465, 0.8405], ["H", "2a", 0.2736, 0.7013, 0.0699], ["H", "2a", 0.1517, 0.4214, 0.2704], ["H", "2a", 0.3057, 0.224, 0.0261], ["H", "2a", 0.4286, 0.0691, 1.0197], ["H", "2a", 0.3326, 1.0028, 0.7034], ["H", "2a", 0.2854, 0.6239, 0.5482], ["H", "2a", 0.2825, 0.5617, 0.3377], ["H", "2a", 0.4628, 0.8031, 0.1184], ["H", "2a", 0.3668, 0.3748, 0.6775], ["H", "2a", 0.3451, 0.3712, 0.3604], ["H", "2a", 0.4454, 0.9391, 0.3921], ["H", "2a", 0.4014, 0.2792, 0.1755], ["H", "2a", 0.5331, 0.0452, 0.7913], ["Cl", "2a", 0.2032, 0.2928, 0.8073], ["Cl", "2a", 0.2618, 0.4658, 0.0287], ["F", "2a", 0.0719, 1.0907, 0.5602], ["F", "2a", 0.3054, 0.9198, 0.5275]], "relaxed_in": "r²SCAN+rVV10", "starting_structure": "a measured one from the Crystallography Open Database"}, "ground_state": {"method": "r²SCAN+rVV10", "program": "dft", "energy_above_hull_meV_per_atom": 206, "magnetic_order": "none"}, "notes_on_the_results": {"notes": ["Without the coupling, neither edge is a threefold level that lies clear of the other bands, so no split-off energy is given.", "Spins at the valence edge: the band's two branches lie within 1 meV of each other. Near the zone-boundary point k = (0, 0, 0.5) they have no splitting that is linear in k, or one with a coefficient under 0.05 eV Å.", "Spins at the conduction edge: the band's two branches lie within 1 meV of each other. Near Γ they have no splitting that is linear in k, or one with a coefficient under 0.05 eV Å.", "The remaining notes are on the crystal's structure and ground state.", "The crystal's relaxation moved far from the starting structure.", "Its volume ends 8% smaller than in the measured structure from which it began. The calculation leaves out thermal and zero-point expansion."]}, "run_times": {"this_property": ["r²SCAN single point, 2 runs (78 atoms): 10 s (12 k-points) and 39 s (60 k-points) on 16 vCPUs (AMD EPYC).", "r²SCAN single point with band energies, 2 runs (78 atoms, 12 k-points): 26 s (bands at 11 k-points) and 77 s (bands at 62 k-points) on 16 vCPUs (AMD EPYC).", "r²SCAN+SOC single point with band energies (78 atoms, 12 k-points, with a search for the band edges over many further k-points): 4.0 min on 16 vCPUs (AMD EPYC).", "Together these used 1.7 vCPU-hours."]}}